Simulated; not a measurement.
{"formula": "Rb3GaBi2", "space_group": "Ibam", "property": "relaxed structure and formation energy", "method": {"name": "r²SCAN+rVV10", "program": "dft"}, "notes": ["A learned potential took the relaxation's first steps, and DFT finished it. No distortion of lower symmetry was looked for, except any that an order of spins or orbitals brings, so the crystal may be unstable against one.", "The hull is built from a list of measured and predicted phases of these elements, in the same method. Most of those were relaxed by a learned potential and then loosely by DFT, which in a few left the potential's cell as it was.", "Without spin–orbit coupling, which lowers free atoms of Tl, Pb, Bi and Po, the cohesive energy is too high.", "A label such as Rb1 counts that element's sites, in the structure's order.", "The formation energy is relative to bcc Rb, α-Ga and rhombohedral Bi.", "Our list of phases has no other structure of this formula, so none was compared.", "Without spin–orbit coupling, the gap in r²SCAN+rVV10 of a compound of Pb, Bi or Po can be far wider than the real one, as it is in PbTe and Bi₂Te₃.", "With spin–orbit coupling a gap in r²SCAN+rVV10 is usually too narrow, so it needn't be nearer the real one than the gap without."], "caution": "Some of these results are doubtful; see the notes after them.", "structure": {"cell": {"a": 9.004, "b": 15.251, "c": 7.511}, "sites": [["Rb", "4a", 0, 0, 0.25], ["Rb", "8j", 0.1938, 0.3278, 0], ["Ga", "4b", 0.5, 0, 0.25], ["Bi", "8j", 0.1803, 0.5906, 0]], "relaxed_in": "r²SCAN+rVV10", "before_relaxation": {"source": "a calculated one, made by putting other elements into a structure from the Materials Project or the Crystallography Open Database and relaxing it with the learned potential PET-OMat", "space_group": "Ibam", "cell": {"a": 9.272, "b": 15.403, "c": 7.78}, "sites": [["Rb", "4a", 0, 0, 0.25], ["Rb", "8j", 0.1826, 0.3245, 0], ["Ga", "4b", 0.5, 0, 0.25], ["Bi", "8j", 0.1807, 0.5874, 0]]}}, "values": {"formation_energy_eV_per_atom": -0.429, "energy_above_hull_meV_per_atom": 30, "cohesive_energy_eV_per_atom": 2.2, "band_gap_eV": 0.28, "gap_is_direct": false, "least_direct_gap_eV": 0.31, "density_g_per_cm3": 4.79, "volume_Å3_per_atom": 42.97, "magnetic_order": "none", "formation_energy_with_spin_orbit_eV_per_atom": -0.427, "band_gap_with_spin_orbit_eV": 0.0, "states_at_fermi_level_with_spin_orbit_per_eV_per_atom": null, "dimensions_of_bonding": 3, "is_polar": false, "nearest_neighbours_Å": {"Ga–Bi": 2.84, "Rb–Bi": 3.59}, "neighbours": {"Rb1": "4 Bi at 3.70 Å and 6 Rb (2 at 3.76 and 4 at 4.25 Å)", "Rb2": "5 Bi at 3.59 to 4.01 Å, 2 Ga at 3.67 Å and 4 Rb (2 at 4.25 and 2 at 4.56 Å)", "Ga": "4 Bi at 2.84 Å and 4 Rb at 3.67 Å", "Bi": "2 Ga at 2.84 Å (83° apart) and 7 Rb at 3.59 to 4.01 Å"}, "shortest_distances_of_other_pairs_Å": {"Ga–Ga": 3.76}, "lowest_mixture_of_other_formulas": [{"formula": "Rb6GaBi3", "space_group": "P2_1/m", "share_of_atoms": 0.526, "formation_energy_eV_per_atom": -0.49, "structure_is_by_analogy": true}, {"formula": "Rb2GaBi2", "space_group": "Pnma", "share_of_atoms": 0.439, "formation_energy_eV_per_atom": -0.439, "structure_is_by_analogy": true}, {"formula": "RbGa3", "space_group": "I-4m2", "share_of_atoms": 0.035, "formation_energy_eV_per_atom": -0.231, "structure_is_from": "the Materials Project"}], "energy_above_that_mixture_meV_per_atom": 30}, "notes_on_the_results": {"notes": ["The values with spin–orbit coupling rest on a further run, with no atom moved. All the others leave it out. Its states at the Fermi level have no value with spin–orbit coupling, since the mesh of k-points doesn't resolve so few.", "With a gap as narrow as this crystal's, r²SCAN+rVV10 can put the wrong valley lowest, as it does in Ge.", "No moments survive from a start with parallel spins.", "The band gap is indirect, from a point near k = (0, 0, 0.27) to Γ. At their nearest, the two edges' k-points lie 0.23 Å⁻¹ apart. The least direct gap lies at Γ. Here k is in the reciprocal axes of the conventional cell.", "With spin–orbit coupling it has no gap, as the valence and conduction bands touch."], "on_the_method": {"known_error": "On compounds with a large volume per atom in our tests, it missed measured formation enthalpies by 0.06 eV per atom and volumes by 1.7% on average. Its competing phases and elements may have used any of our builds. Put on one zero, their energies agreed within 0.13 meV per atom in nine of ten, but about one magnetic run in fifty ended in another state."}}, "run_times": {"relaxation_and_ground_state": ["The learned potential PET-MAD, first guess at the structure, which DFT may not use (12 atoms): 13 s on 4 vCPUs (AMD EPYC).", "r²SCAN+rVV10 single point, 4 runs (12 atoms): from 16 s (32 k-points, light settings) to 34 s (3×3×3 k-mesh, spin-polarised) on 4 vCPUs (Intel Xeon), summing to 96 s.", "r²SCAN+rVV10 relaxation, 2 runs (12 atoms): 8 s (75 k-points, 2 steps) and 9 s (32 k-points, 6 steps) on 16 vCPUs (Intel Xeon).", "r²SCAN+rVV10 single point with band energies, 2 runs (12 atoms, 48 k-points): 8 s (bands at 23 k-points) and 13 s (bands at 66 k-points) on 16 vCPUs (Intel Xeon).", "r²SCAN+rVV10+SOC single point with band energies (12 atoms, 32 k-points, bands at 9 k-points): 25 s on 16 vCPUs (Intel Xeon).", "r²SCAN+rVV10+SOC single point with density of states (12 atoms, 48 k-points, 384-point k-mesh for the density of states): 4.0 min on 16 vCPUs (Intel Xeon).", "Together these used 88 vCPU-minutes."]}}